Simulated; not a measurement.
{"formula": "Rh4IrCu", "space_group": "C2/m", "property": "electric field gradients and quadrupole couplings", "method": {"name": "r²SCAN", "program": "dft", "known_error": "These runs use the DFT code's usual PAW data, as the ground state did."}, "notes": ["The gradients are for atoms at rest. Vzz is the tensor's principal value of largest size. A coupling is the size of eQVzz/h, for the isotope's tabulated quadrupole moment Q (Stone, IAEA, INDC(NDS)-0833, 2021). A site's number counts its element's sites in the structure's order.", "Spin–orbit coupling is left out, which can move the gradients at and beside Ir. In our tests it moved some heavy elements' by next to nothing, and Bi's in Bi₂Se₃ by over half.", "The gradients are those of the magnetic state, whose order, uneven filling of the orbitals or slight distortion can give a site a gradient or an asymmetry that the structure's symmetry forbids. Where it makes a site's atoms differ, the largest is given. An NQR line leaves out the hyperfine field of that order, which would split it.", "The remaining notes are on the crystal's structure and ground state.", "The magnetic orders were compared without spin–orbit coupling, which is strong on Rh, and can change which is lowest."], "caution": "Some of these results are doubtful; see the notes after them.", "structure": {"cell": {"a": 8.472, "b": 3.783, "c": 5.342, "beta": 108.36}, "sites": [["Rh", "4i", 0.3322, 0, 0.1654], ["Rh", "4i", 0.3346, 0, 0.6649], ["Ir", "2a", 0, 0, 0], ["Cu", "2c", 0, 0, 0.5]], "relaxed_in": "r²SCAN", "starting_structure": "a calculated one from the Alexandria database"}, "values": {"sites": {"Rh1": {"Vzz_1e21_V_per_m2": 1.28, "asymmetry": 0.78}, "Rh2": {"Vzz_1e21_V_per_m2": -0.71, "asymmetry": 0.87}, "Ir": {"Vzz_1e21_V_per_m2": 3.99, "asymmetry": 0.05, "Vzz_axis": "towards a neighbouring Rh", "isotope": "191Ir", "quadrupole_coupling_size_MHz": 78.7, "highest_NQR_line_MHz": 39.4}, "Cu": {"Vzz_1e21_V_per_m2": -0.54, "asymmetry": 0.23, "isotope": "63Cu", "quadrupole_coupling_size_MHz": 2.86, "highest_NQR_line_MHz": 1.44}}}, "ground_state": {"method": "r²SCAN", "program": "dft", "energy_above_hull_meV_per_atom": 70, "magnetic_order": "ferromagnetic"}, "notes_on_the_results": {"notes": ["By Löwdin's projections in the DFT code, Ir's d orbitals hold 7.88 electrons, and dxy + dx²−y² − (dxz + dyz)/2 − dz² is +0.10, with z along the axis of Vzz. These counts move charge from anions to cations, so they compare only between sites with like neighbours, and to about 0.03 electron. A positive imbalance makes Vzz more positive, but uneven p orbitals, which aren't counted, often outweigh it.", "The gradient at Ir is less sure than the known error says.", "At Rh1, Rh2 and Cu, a coarser mesh of k-points may change the gradient by up to a quarter, or by 0.04 × 10²¹ V/m² where it is small.", "Where the asymmetry is near 1, Vzz's sign and axis say little.", "The remaining notes are on the crystal's structure and ground state.", "DFT often gives a metal weak moments that the real one lacks, so this one's may not be real."]}, "run_times": {"this_property": ["r²SCAN single point with electric field gradients (6 atoms, 4,500 k-points, spin-polarised): 5.6 min on 16 vCPUs (Intel Xeon).", "r²SCAN single point with electric field gradients on a coarser k-mesh as a check (6 atoms, 2,304 k-points, spin-polarised): 60 s on 16 vCPUs (Intel Xeon).", "r²SCAN single point (6 atoms, 972 k-points, spin-polarised): 55 s on 16 vCPUs (Intel Xeon).", "Together these used 2.0 vCPU-hours."]}}